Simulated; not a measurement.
{"formula": "Sr4P2Se", "space_group": "Fd-3m", "property": "lattice thermal conductivity", "of": {"temperature_K": 300}, "method": {"name": "the phonons' Boltzmann equation with three-phonon, four-phonon and isotope scattering, and wave-like tunnelling between branches, on forces from r²SCAN+rVV10", "program": "The DFT code, phono3py 4.13 and FourPhonon 1.3, with our own scripts for the force constants", "known_error": "In our test of r²SCAN near 300 K on 44 crystals that are bonded in three dimensions, it lay typically 13% above single crystals' measured values and 50% above polycrystals', and one in ten was off by a factor of 2."}, "notes": ["The crystal is taken as perfectly ordered, and any mixing of its elements on one kind of site, as in a solid solution, would usually lower the conductivity, and greatly if their masses differ widely.", "The conductivity is a mean over directions, for the perfect lattice as it is at 0 K, whether or not that survives to this temperature.", "The force constants were fitted to the forces in 44 randomly displaced supercells, with Born charges found by perturbation theory with r²SCAN.", "The strongest bonds set the cubic forces' share, which says little of a loosely held atom.", "The carriers' medians are weighted by the heat that each mode carries, and that of the free path needn't be the product of the other two. These medians follow whichever modes still carry the heat, so more scattering can raise them.", "Branches are counted from the lowest at each wavevector.", "The phonons' mesh has 729 wavevectors, and a listed mode's share of the heat is that of all its equivalent wavevectors together. The modes nearest Γ also stand for the longer waves that the mesh misses, so their shares, and those of the lowest frequencies, depend on the mesh.", "Tunnelling between branches is in the conductivity, and is left out of the shares of the heat and of the medians.", "Wavevectors q are in the reciprocal axes of the conventional cell.", "The remaining notes are on the crystal's structure and ground state.", "The gap in r²SCAN+rVV10 is typically 20 to 30% too narrow, by our tests."], "structure": {"origin_choice": 2, "cell": {"a": 12.725}, "sites": [["Sr", "32e", 0.2363, 0.2363, 0.2363], ["P", "16c", 0, 0, 0], ["Se", "8b", 0.375, 0.375, 0.375]], "relaxed_in": "r²SCAN+rVV10", "starting_structure": "a calculated one from the Alexandria database"}, "values": {"conductivity_W_per_m_K": 3.4, "isotopically_pure_conductivity_W_per_m_K": 3.4, "conductivity_in_100_nm_grains_W_per_m_K": 2.2, "frequency_below_which_heat_is_carried_in_100_nm_grains_cm-1": {"50%": 55, "90%": 116}, "percent_of_heat_by_the_lowest_three_branches_in_100_nm_grains": 48, "lattice_thermal_diffusivity_mm2_per_s": 3.1, "isochoric_heat_capacity_MJ_per_m3_K": 1.08, "heat_carriers": {"median_free_path_nm": 36, "median_speed_km_per_s": 1.9, "median_lifetime_ps": 17, "percent_of_heat_capacity_that_carries_half_the_heat": 2.0}, "frequency_below_which_heat_is_carried_cm-1": {"50%": 36, "90%": 103}, "percent_of_heat_by_frequency_cm-1": {"0 to 20": 16, "20 to 40": 37, "40 to 60": 14, "60 to 80": 12, "80 to 100": 11, "100 to 120": 5, "120 to 140": 3, "over 140": 3}, "percent_of_heat_by_branch": {"1": 17, "2": 23, "3": 22, "4": 1, "5": 5, "6": 5, "7 to 42": 26}, "modes_that_carry_the_most_heat": [{"branch": 3, "at": "q = (1/9, 1/9, 1/9)", "equivalent_wavevectors": 8, "frequency_cm-1": 21, "speed_km_per_s": 4.0, "lifetime_ps": 85, "percent_of_heat": 7.1}, {"branch": 3, "at": "q = (1/3, 1/9, 1/9)", "equivalent_wavevectors": 24, "frequency_cm-1": 36, "speed_km_per_s": 3.7, "lifetime_ps": 28, "percent_of_heat": 4.1}, {"branch": 3, "at": "q = (2/9, 2/9, 0)", "equivalent_wavevectors": 12, "frequency_cm-1": 32, "speed_km_per_s": 3.7, "lifetime_ps": 34, "percent_of_heat": 2.8}, {"branch": 1, "at": "q = (1/3, 1/9, 1/9)", "equivalent_wavevectors": 24, "frequency_cm-1": 17, "speed_km_per_s": 2.1, "lifetime_ps": 49, "percent_of_heat": 2.4}, {"branch": 3, "at": "q = (2/9, 0, 0)", "equivalent_wavevectors": 6, "frequency_cm-1": 21, "speed_km_per_s": 3.6, "lifetime_ps": 50, "percent_of_heat": 2.3}, {"branch": 2, "at": "q = (1/3, 1/9, 1/9)", "equivalent_wavevectors": 24, "frequency_cm-1": 18, "speed_km_per_s": 1.8, "lifetime_ps": 59, "percent_of_heat": 2.2}, {"branch": 2, "at": "q = (2/9, 2/9, 0)", "equivalent_wavevectors": 12, "frequency_cm-1": 17, "speed_km_per_s": 2.1, "lifetime_ps": 84, "percent_of_heat": 2.1}, {"branch": 2, "at": "q = (2/9, 0, 0)", "equivalent_wavevectors": 6, "frequency_cm-1": 12, "speed_km_per_s": 2.0, "lifetime_ps": 150, "percent_of_heat": 2.1}], "heat_capacity_weighted_anharmonic_linewidth_percent_of_frequency": 1.3, "cubic_forces_at_classical_thermal_displacements_percent_of_harmonic": 20, "four_phonon_percent_of_heat_carrying_phonons_scattering": 5, "tunnelling_percent_of_conductivity": 6}, "ground_state": {"method": "r²SCAN+rVV10", "program": "dft", "energy_above_hull_meV_per_atom": 95, "magnetic_order": "none"}, "notes_on_the_results": {"notes": ["The conductivity would be 5% higher without four-phonon scattering, and 3% lower in the relaxation-time approximation.", "Our own correction for the longest sound waves, which phono3py's mesh samples poorly, gives 9% of the conductivity.", "The grains' walls are taken to scatter every phonon. The conductivity in grains includes 0.18 W/(m K) of tunnelling, which was calculated again with the walls' scattering added to the modes' widths.", "Tunnelling isn't calculated again for the mean values without four-phonon scattering and with one isotope of each element, but is held at 0.19 W/(m K).", "By the fitted force constants, the lowest optical mode at Γ is 58 cm⁻¹, with 79% of its kinetic energy on Sr and 21% on P; and the lowest mode of the waves that double the cell, at L, is 30 cm⁻¹, moving the atoms mostly across the wavevector, with 76% of its kinetic energy on Sr, 13% on P and 11% on Se. Under 40 cm⁻¹ the fit can be off by tens of cm⁻¹, and can hide a weak instability. A mode can be low because its atoms are heavy, so these shares needn't show which atom is held most loosely.", "A separate calculation of its harmonic spectrum, by frozen waves, found no imaginary mode at its own wavevectors."]}, "run_times": {"this_property": ["Drawing of randomly displaced supercells: 1 s on 4 vCPUs (Intel Xeon).", "r²SCAN+rVV10 single point, 48 runs: from 8 s (42 atoms, 4 k-points) to 42 s (70 atoms, 9 k-points) on 16 vCPUs (AMD EPYC), summing to 12 min.", "r²SCAN DFPT permittivity and Born charges with their ground state (14 atoms, 4×4×4 k-mesh, further k-points of its own for the field's response): 16 s on 16 vCPUs (AMD EPYC).", "phono3py and FourPhonon, phonon Boltzmann transport with three-phonon scattering and randomly sampled four-phonon processes, after a fit of force constants to given forces (14 atoms, 729 three-phonon q-points): 1.9 min on 16 vCPUs (AMD EPYC).", "Together these used 3.7 vCPU-hours."]}}